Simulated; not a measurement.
{"material": "amorphous Zr₀.₈Sc₀.₂O₁.₉ on Ge", "family": "amorphous insulators on silicon, germanium and other cubic channels", "design": {"channel": "Ge", "host": "Zr", "guest": "Sc", "share": 0.2, "nitrogen": 0}, "what": "one periodic stack of amorphous Zr₀.₈Sc₀.₂O₁.₉ and Ge(001), with two interfaces", "formula": "Sc8Zr32Ge88O92", "method": "A stack is periodic, with two abrupt interfaces on Ge(001), and has no native oxide, interlayer, hydrogen or fixed charge. The insulator has just enough extra anions to take the electrons of the faces' cut bonds. The insulator was melted and quenched between the faces by the learned potential PET-MAD, with every mass set to 25 u, under restraints that keep the channel whole, its back bonds free of anions, the anions apart and the film unpolarised. Then r²SCAN relaxed it for up to about eight steps at one k-point, with the channel's inner planes held, and lined up the two sides by the potentials at their atoms. The insulator's edges are medians over 6 cells of the glass alone, which PET-MAD quenched and r²SCAN relaxed. They are from PBE0 with 1/ε∞ of exact exchange, in one snapshot of PET-MAD's zero-point and 300 K vibrations. The channel's edges are HSE06's at r²SCAN's lattice, with the valence edge raised as spin–orbit coupling raises r²SCAN's. The code is our DFT code, but for the channel's lattice and spin–orbit shift and the glass's ε∞, which are VASP's.", "check_against_measurements": {"summary": "This method failed its check, against internal photoemission from one group on 12 channels and photoemission from seven groups on silicon. Between channels, a change in the insulator's conduction edge over the channel's valence edge was 0.68 eV off (root mean square), where 0.5 was allowed and predicting no change gives 0.70. A change of insulator was 0.69 eV off for electrons, against 0.64, and 0.87 for holes, against 0.92. Without silica, both were about twice as far off as predicting no change. Against internal photoemission, the conduction edges of insulators other than silica lay 0.5 eV too low on silicon, on average, and 0.5 eV too high on germanium. Barriers for holes were 0.7 eV too high on average, and Al₂O₃'s and HfO₂'s on silicon 0.9 to 2.3 eV too high. Nine of the alloy channels weren't compared, SiGe among them. The channel's gap, which the barrier for electrons subtracts, is unchecked, as are the density, the permittivity and the bonds.", "properties": {}}, "caveats": ["The potential feels no long-range field, and it sets where the ions near the interface end up, and so the interface's dipole. Melting eight pairs again in r²SCAN moved their mean barriers by up to 0.7 eV, and the standard errors leave that out.", "A stack has a gap if r²SCAN gives it over 0.3 eV at its one k-point. The others are averaged in, and the mean is unsound if they are the majority.", "By our own rule, a cell is partly crystallised if its cations' strongest Bragg peak is over half a perfect crystal's. Glassy ones have 0.15 to 0.4 of it, and some lie between.", "The hybrid's gaps of these glasses can miss those of real films by about 2 eV either way. Silica's is 9.9 eV against a measured 8.9 (Afanas'ev and Stesmans, 2000)."], "this_stack": {"electron_barrier_ev": 2.343, "hole_barrier_ev": 2.764, "r2scan_gap_at_one_k_point_ev": 0.933}, "mean_of_all_stacks": {"electron_barrier_ev": 2.372, "hole_barrier_ev": 2.735, "percent_with_a_gap": 100.0}, "partly_crystallised": false, "strongest_bragg_peak_of_the_cations": 0.348, "mean_atom_of_the_channel_faces": {"bonds_to_insulator_anions": 2.062, "bonds_to_insulator_cations": 0.0, "bonds_along_the_face": 0.0, "share_with_under_four_bonds": 0.0}, "largest_force_left_ev_angstrom": 0.077, "quench_ps": 14.1, "structure_from_learned_potential": {"lattice_angstrom": [[11.361, 0.0, 0.0], [0.0, 11.361, 0.0], [0.0, 0.0, 29.614]], "sites_fractional": [["Ge", 0.9773, 0.9757, 0.4794], ["Ge", 0.2554, 0.2662, 0.4844], ["Ge", 0.9879, 0.4907, 0.4781], ["Ge", 0.2606, 0.7692, 0.4833], ["Ge", 0.4717, 0.9814, 0.4817], ["Ge", 0.771, 0.2823, 0.4867], ["Ge", 0.4676, 0.4781, 0.473], ["Ge", 0.7688, 0.7694, 0.4779], ["Ge", 0.1166, 0.3667, 0.4325], ["Ge", 0.3657, 0.124, 0.4348], ["Ge", 0.1188, 0.8694, 0.4323], ["Ge", 0.3656, 0.6296, 0.4313], ["Ge", 0.6229, 0.3706, 0.4334], ["Ge", 0.8664, 0.1265, 0.4368], ["Ge", 0.6167, 0.8754, 0.4339], ["Ge", 0.8711, 0.6228, 0.4307], ["Ge", 0.9942, 0.2429, 0.3851], ["Ge", 0.2448, 0.9988, 0.3854], ["Ge", 0.9986, 0.7454, 0.3835], ["Ge", 0.2428, 0.4978, 0.3851], ["Ge", 0.4978, 0.244, 0.3856], ["Ge", 0.7445, 0.0013, 0.3863], ["Ge", 0.4985, 0.748, 0.3844], ["Ge", 0.7445, 0.498, 0.3843], ["Ge", 0.125, 0.125, 0.3357], ["Ge", 0.375, 0.375, 0.3357], ["Ge", 0.125, 0.625, 0.3357], ["Ge", 0.375, 0.875, 0.3357], ["Ge", 0.625, 0.125, 0.3357], ["Ge", 0.875, 0.375, 0.3357], ["Ge", 0.625, 0.625, 0.3357], ["Ge", 0.875, 0.875, 0.3357], ["Ge", 0.0, 0.0, 0.2877], ["Ge", 0.25, 0.25, 0.2877], ["Ge", 0.0, 0.5, 0.2877], ["Ge", 0.25, 0.75, 0.2877], ["Ge", 0.5, 0.0, 0.2877], ["Ge", 0.75, 0.25, 0.2877], ["Ge", 0.5, 0.5, 0.2877], ["Ge", 0.75, 0.75, 0.2877], ["Ge", 0.125, 0.375, 0.2398], ["Ge", 0.375, 0.125, 0.2398], ["Ge", 0.125, 0.875, 0.2398], ["Ge", 0.375, 0.625, 0.2398], ["Ge", 0.625, 0.375, 0.2398], ["Ge", 0.875, 0.125, 0.2398], ["Ge", 0.625, 0.875, 0.2398], ["Ge", 0.875, 0.625, 0.2398], ["Ge", 0.0, 0.25, 0.1918], ["Ge", 0.25, 0.0, 0.1918], ["Ge", 0.0, 0.75, 0.1918], ["Ge", 0.25, 0.5, 0.1918], ["Ge", 0.5, 0.25, 0.1918], ["Ge", 0.75, 0.0, 0.1918], ["Ge", 0.5, 0.75, 0.1918], ["Ge", 0.75, 0.5, 0.1918], ["Ge", 0.125, 0.125, 0.1439], ["Ge", 0.375, 0.375, 0.1439], ["Ge", 0.125, 0.625, 0.1439], ["Ge", 0.375, 0.875, 0.1439], ["Ge", 0.625, 0.125, 0.1439], ["Ge", 0.875, 0.375, 0.1439], ["Ge", 0.625, 0.625, 0.1439], ["Ge", 0.875, 0.875, 0.1439], ["Ge", 0.0087, 0.0019, 0.0926], ["Ge", 0.2502, 0.2479, 0.092], ["Ge", 0.0025, 0.5069, 0.0923], ["Ge", 0.2467, 0.754, 0.0934], ["Ge", 0.4976, 0.0026, 0.0935], ["Ge", 0.7528, 0.2506, 0.0979], ["Ge", 0.4985, 0.5044, 0.0956], ["Ge", 0.7457, 0.7536, 0.096], ["Ge", 0.132, 0.3808, 0.0427], ["Ge", 0.3739, 0.1216, 0.0405], ["Ge", 0.1355, 0.8855, 0.0383], ["Ge", 0.3582, 0.6138, 0.0479], ["Ge", 0.6336, 0.3776, 0.0516], ["Ge", 0.8924, 0.1483, 0.0499], ["Ge", 0.6206, 0.8731, 0.0463], ["Ge", 0.8804, 0.6479, 0.0464], ["Ge", 0.9901, 0.2835, 0.9922], ["Ge", 0.2855, 0.9785, 0.9811], ["Ge", 0.9751, 0.794, 0.992], ["Ge", 0.2745, 0.4588, 0.9844], ["Ge", 0.4938, 0.2757, 0.0021], ["Ge", 0.768, 0.0089, 0.0132], ["Ge", 0.476, 0.7497, 0.0006], ["Ge", 0.7678, 0.4999, 0.0063], ["O", 0.2605, 0.0422, 0.9279], ["O", 0.0002, 0.7479, 0.937], ["O", 0.6695, 0.1114, 0.6232], ["O", 0.5139, 0.2403, 0.9436], ["O", 0.7087, 0.7279, 0.6188], ["O", 0.8534, 0.7725, 0.7807], ["O", 0.8697, 0.3704, 0.8475], ["Zr", 0.5229, 0.6537, 0.757], ["Zr", 0.0101, 0.1096, 0.7275], ["O", 0.9347, 0.4846, 0.766], ["Zr", 0.7389, 0.8456, 0.7317], ["O", 0.2809, 0.5759, 0.9456], ["Sc", 0.1192, 0.6011, 0.58], ["O", 0.0294, 0.0546, 0.6608], ["O", 0.1824, 0.8959, 0.6911], ["O", 0.883, 0.3895, 0.5073], ["Sc", 0.0217, 0.4566, 0.8258], ["O", 0.2191, 0.2341, 0.5423], ["O", 0.1313, 0.7013, 0.7375], ["Zr", 0.2588, 0.0461, 0.6654], ["Zr", 0.8492, 0.4508, 0.9101], ["Sc", 0.5349, 0.7787, 0.653], ["Zr", 0.7168, 0.5696, 0.6604], ["Zr", 0.3374, 0.311, 0.6041], ["O", 0.591, 0.8091, 0.7754], ["O", 0.0194, 0.2883, 0.7253], ["O", 0.1984, 0.9717, 0.6013], ["O", 0.4839, 0.7587, 0.581], ["O", 0.8732, 0.5588, 0.6913], ["O", 0.4037, 0.7191, 0.7013], ["O", 0.5259, 0.5899, 0.6377], ["O", 0.0815, 0.087, 0.8773], ["O", 0.5063, 0.7818, 0.8717], ["O", 0.4707, 0.3052, 0.5638], ["Zr", 0.6434, 0.6768, 0.8993], ["Zr", 0.8685, 0.3733, 0.5864], ["Sc", 0.8455, 0.797, 0.5807], ["Zr", 0.8894, 0.9173, 0.8228], ["Zr", 0.269, 0.8007, 0.7419], ["O", 0.0445, 0.8555, 0.8469], ["O", 0.8631, 0.0254, 0.8779], ["O", 0.2736, 0.4815, 0.6002], ["O", 0.6344, 0.9161, 0.6822], ["O", 0.5183, 0.0584, 0.7965], ["O", 0.7271, 0.7133, 0.5311], ["Zr", 0.86, 0.3823, 0.7155], ["Zr", 0.1934, 0.9654, 0.8598], ["O", 0.9801, 0.0348, 0.7859], ["Zr", 0.106, 0.1229, 0.5791], ["O", 0.5648, 0.3064, 0.787], ["O", 0.0839, 0.2995, 0.8513], ["O", 0.2331, 0.6019, 0.8593], ["O", 0.8773, 0.9213, 0.9802], ["Zr", 0.3543, 0.099, 0.777], ["Zr", 0.4409, 0.4004, 0.9082], ["Sc", 0.9368, 0.1984, 0.8761], ["O", 0.2723, 0.3368, 0.9407], ["O", 0.4203, 0.1426, 0.6277], ["O", 0.2884, 0.1203, 0.8417], ["O", 0.3547, 0.2671, 0.7497], ["O", 0.8943, 0.4133, 0.9827], ["O", 0.7401, 0.9795, 0.7823], ["O", 0.201, 0.2031, 0.6314], ["O", 0.7125, 0.7755, 0.9458], ["Zr", 0.6747, 0.1515, 0.7744], ["O", 0.1832, 0.4375, 0.7862], ["Zr", 0.2022, 0.2292, 0.8903], ["O", 0.0675, 0.5751, 0.5152], ["O", 0.3367, 0.3569, 0.8572], ["O", 0.8075, 0.2673, 0.9202], ["Zr", 0.3275, 0.5107, 0.8149], ["O", 0.5814, 0.1831, 0.7133], ["Zr", 0.5994, 0.6252, 0.5709], ["O", 0.0011, 0.5269, 0.8934], ["Zr", 0.6953, 0.4007, 0.8213], ["Zr", 0.9647, 0.6578, 0.7496], ["Zr", 0.0805, 0.692, 0.8777], ["O", 0.6511, 0.6939, 0.706], ["O", 0.9035, 0.8107, 0.6991], ["O", 0.2303, 0.8102, 0.8925], ["O", 0.0606, 0.038, 0.5222], ["O", 0.0015, 0.469, 0.5935], ["O", 0.7317, 0.4982, 0.5956], ["Zr", 0.5333, 0.0597, 0.6686], ["Zr", 0.8446, 0.1119, 0.6389], ["O", 0.024, 0.6378, 0.8166], ["O", 0.1992, 0.4746, 0.6897], ["O", 0.626, 0.5376, 0.787], ["O", 0.7394, 0.8262, 0.8604], ["O", 0.78, 0.3018, 0.7655], ["O", 0.668, 0.4299, 0.6985], ["Zr", 0.7558, 0.9295, 0.9189], ["O", 0.7264, 0.2545, 0.5424], ["O", 0.3644, 0.6864, 0.7896], ["O", 0.8446, 0.3076, 0.6503], ["O", 0.4142, 0.9148, 0.6387], ["O", 0.4133, 0.4972, 0.7453], ["O", 0.1909, 0.1353, 0.7256], ["O", 0.8755, 0.8694, 0.506], ["O", 0.263, 0.9322, 0.7915], ["O", 0.3468, 0.3915, 0.4903], ["Zr", 0.6568, 0.1876, 0.9034], ["O", 0.7208, 0.1934, 0.8384], ["O", 0.036, 0.2481, 0.9372], ["O", 0.4345, 0.4219, 0.9853], ["O", 0.2537, 0.6994, 0.6253], ["O", 0.4601, 0.5541, 0.873], ["O", 0.3619, 0.883, 0.5063], ["O", 0.6164, 0.0147, 0.8879], ["Sc", 0.5874, 0.9095, 0.832], ["O", 0.8337, 0.1073, 0.7071], ["Zr", 0.1973, 0.3404, 0.7298], ["Zr", 0.513, 0.3562, 0.7244], ["Sc", 0.5769, 0.1751, 0.5689], ["O", 0.9996, 0.7386, 0.6025], ["O", 0.7053, 0.0698, 0.9631], ["Zr", 0.3366, 0.5534, 0.6593], ["O", 0.3907, 0.0222, 0.714], ["O", 0.5069, 0.6664, 0.9502], ["O", 0.9456, 0.1948, 0.5862], ["O", 0.8765, 0.945, 0.6128], ["O", 0.4093, 0.378, 0.6634], ["O", 0.5295, 0.5423, 0.5205], ["O", 0.7169, 0.5305, 0.9509], ["O", 0.5962, 0.3534, 0.8785], ["Sc", 0.0205, 0.8661, 0.653], ["Zr", 0.3193, 0.8287, 0.588], ["O", 0.7412, 0.549, 0.8678], ["Zr", 0.3639, 0.6961, 0.9036], ["O", 0.5399, 0.0479, 0.527], ["O", 0.2231, 0.7306, 0.5388], ["O", 0.3768, 0.8477, 0.9683]]}, "structure_after_r2scan": {"lattice_angstrom": [[11.361, 0.0, 0.0], [0.0, 11.361, 0.0], [0.0, 0.0, 29.614]], "sites_fractional": [["Ge", 0.9814, 0.9693, 0.4779], ["Ge", 0.2641, 0.2633, 0.4828], ["Ge", 0.9888, 0.487, 0.4769], ["Ge", 0.2671, 0.7641, 0.4812], ["Ge", 0.4793, 0.9745, 0.4815], ["Ge", 0.7776, 0.2757, 0.486], ["Ge", 0.4716, 0.4731, 0.4726], ["Ge", 0.774, 0.764, 0.4775], ["Ge", 0.1208, 0.3644, 0.4329], ["Ge", 0.3723, 0.1188, 0.4352], ["Ge", 0.1233, 0.8656, 0.4316], ["Ge", 0.372, 0.6252, 0.4307], ["Ge", 0.6266, 0.3662, 0.4339], ["Ge", 0.8714, 0.1224, 0.4363], ["Ge", 0.6218, 0.8703, 0.4337], ["Ge", 0.8736, 0.6194, 0.4298], ["Ge", 0.9961, 0.2433, 0.3844], ["Ge", 0.2464, 0.9988, 0.3847], ["Ge", 0.9994, 0.7447, 0.3826], ["Ge", 0.2444, 0.4974, 0.3845], ["Ge", 0.4993, 0.2431, 0.385], ["Ge", 0.7458, 0.0006, 0.3855], ["Ge", 0.4999, 0.7474, 0.3834], ["Ge", 0.744, 0.4967, 0.3837], ["Ge", 0.125, 0.125, 0.3357], ["Ge", 0.375, 0.375, 0.3357], ["Ge", 0.125, 0.625, 0.3357], ["Ge", 0.375, 0.875, 0.3357], ["Ge", 0.625, 0.125, 0.3357], ["Ge", 0.875, 0.375, 0.3357], ["Ge", 0.625, 0.625, 0.3357], ["Ge", 0.875, 0.875, 0.3357], ["Ge", 0.0, 0.0, 0.2877], ["Ge", 0.25, 0.25, 0.2877], ["Ge", 0.0, 0.5, 0.2877], ["Ge", 0.25, 0.75, 0.2877], ["Ge", 0.5, 0.0, 0.2877], ["Ge", 0.75, 0.25, 0.2877], ["Ge", 0.5, 0.5, 0.2877], ["Ge", 0.75, 0.75, 0.2877], ["Ge", 0.125, 0.375, 0.2398], ["Ge", 0.375, 0.125, 0.2398], ["Ge", 0.125, 0.875, 0.2398], ["Ge", 0.375, 0.625, 0.2398], ["Ge", 0.625, 0.375, 0.2398], ["Ge", 0.875, 0.125, 0.2398], ["Ge", 0.625, 0.875, 0.2398], ["Ge", 0.875, 0.625, 0.2398], ["Ge", 0.0, 0.25, 0.1918], ["Ge", 0.25, 0.0, 0.1918], ["Ge", 0.0, 0.75, 0.1918], ["Ge", 0.25, 0.5, 0.1918], ["Ge", 0.5, 0.25, 0.1918], ["Ge", 0.75, 0.0, 0.1918], ["Ge", 0.5, 0.75, 0.1918], ["Ge", 0.75, 0.5, 0.1918], ["Ge", 0.125, 0.125, 0.1439], ["Ge", 0.375, 0.375, 0.1439], ["Ge", 0.125, 0.625, 0.1439], ["Ge", 0.375, 0.875, 0.1439], ["Ge", 0.625, 0.125, 0.1439], ["Ge", 0.875, 0.375, 0.1439], ["Ge", 0.625, 0.625, 0.1439], ["Ge", 0.875, 0.875, 0.1439], ["Ge", 0.0068, 0.0008, 0.0939], ["Ge", 0.2486, 0.2506, 0.0938], ["Ge", 0.0037, 0.5045, 0.0925], ["Ge", 0.2471, 0.7521, 0.0936], ["Ge", 0.5013, 0.0004, 0.0953], ["Ge", 0.7518, 0.2497, 0.0981], ["Ge", 0.4952, 0.5066, 0.0957], ["Ge", 0.7468, 0.7507, 0.0962], ["Ge", 0.1322, 0.3793, 0.0416], ["Ge", 0.3759, 0.1249, 0.0462], ["Ge", 0.1313, 0.8838, 0.0401], ["Ge", 0.3535, 0.611, 0.046], ["Ge", 0.6287, 0.3764, 0.0525], ["Ge", 0.8866, 0.1401, 0.05], ["Ge", 0.6177, 0.8671, 0.0467], ["Ge", 0.8784, 0.64, 0.0462], ["Ge", 0.9875, 0.274, 0.9951], ["Ge", 0.2834, 0.9909, 0.9904], ["Ge", 0.9765, 0.7833, 0.9937], ["Ge", 0.2656, 0.4603, 0.9806], ["Ge", 0.4885, 0.2756, 0.0039], ["Ge", 0.7664, 0.9972, 0.014], ["Ge", 0.4644, 0.7547, 0.001], ["Ge", 0.7642, 0.4912, 0.0074], ["O", 0.2669, 0.078, 0.9428], ["O", 0.0046, 0.7302, 0.94], ["O", 0.686, 0.0921, 0.623], ["O", 0.5157, 0.2287, 0.9472], ["O", 0.7188, 0.7081, 0.6198], ["O", 0.8459, 0.7437, 0.7818], ["O", 0.8662, 0.346, 0.85], ["Zr", 0.527, 0.6301, 0.7577], ["Zr", 0.0144, 0.0812, 0.7321], ["O", 0.9343, 0.4541, 0.7681], ["Zr", 0.7393, 0.8224, 0.7306], ["O", 0.256, 0.5887, 0.9465], ["Sc", 0.123, 0.5869, 0.5781], ["O", 0.0402, 0.0276, 0.6663], ["O", 0.1882, 0.8628, 0.6894], ["O", 0.8888, 0.3828, 0.5065], ["Sc", 0.0204, 0.4243, 0.8282], ["O", 0.2327, 0.2213, 0.541], ["O", 0.1261, 0.6741, 0.7402], ["Zr", 0.2559, 0.0164, 0.6664], ["Zr", 0.8414, 0.4281, 0.9118], ["Sc", 0.5375, 0.7586, 0.6526], ["Zr", 0.7218, 0.5468, 0.6606], ["Zr", 0.353, 0.2898, 0.6003], ["O", 0.5912, 0.7896, 0.7748], ["O", 0.0232, 0.2616, 0.7262], ["O", 0.2059, 0.9538, 0.5994], ["O", 0.4952, 0.746, 0.5818], ["O", 0.8752, 0.5342, 0.6936], ["O", 0.4064, 0.6905, 0.7002], ["O", 0.533, 0.5705, 0.6355], ["O", 0.0853, 0.0562, 0.8848], ["O", 0.503, 0.7601, 0.8689], ["O", 0.4845, 0.2964, 0.5593], ["Zr", 0.6362, 0.6543, 0.9006], ["Zr", 0.8779, 0.3545, 0.5856], ["Sc", 0.8526, 0.7798, 0.5809], ["Zr", 0.8766, 0.8872, 0.8242], ["Zr", 0.2697, 0.7643, 0.741], ["O", 0.0226, 0.8169, 0.8502], ["O", 0.8608, 0.0011, 0.8789], ["O", 0.2802, 0.4586, 0.5977], ["O", 0.636, 0.8952, 0.6813], ["O", 0.5162, 0.0362, 0.7961], ["O", 0.7357, 0.7033, 0.5309], ["Zr", 0.8615, 0.3553, 0.7163], ["Zr", 0.1604, 0.9402, 0.8445], ["O", 0.0095, 0.9937, 0.7923], ["Zr", 0.1221, 0.1077, 0.5767], ["O", 0.5678, 0.2859, 0.7861], ["O", 0.08, 0.2674, 0.8546], ["O", 0.2346, 0.5777, 0.8587], ["O", 0.8731, 0.9053, 0.9815], ["Zr", 0.3522, 0.0774, 0.7755], ["Zr", 0.4415, 0.3775, 0.9079], ["Sc", 0.9396, 0.172, 0.8821], ["O", 0.2622, 0.3435, 0.9361], ["O", 0.4505, 0.1318, 0.6186], ["O", 0.2743, 0.0913, 0.8387], ["O", 0.3551, 0.2463, 0.7484], ["O", 0.8871, 0.3997, 0.9842], ["O", 0.7475, 0.9595, 0.7804], ["O", 0.2188, 0.1778, 0.6314], ["O", 0.7098, 0.7532, 0.9465], ["Zr", 0.6732, 0.1305, 0.7749], ["O", 0.1823, 0.4095, 0.7858], ["Zr", 0.2054, 0.1982, 0.894], ["O", 0.0592, 0.5747, 0.5154], ["O", 0.3435, 0.3307, 0.8555], ["O", 0.8031, 0.2438, 0.9226], ["Zr", 0.3259, 0.4805, 0.8136], ["O", 0.5866, 0.1612, 0.7121], ["Zr", 0.6114, 0.611, 0.5703], ["O", 0.9966, 0.5011, 0.8968], ["Zr", 0.6962, 0.3792, 0.8213], ["Zr", 0.961, 0.6283, 0.7532], ["Zr", 0.0789, 0.6619, 0.8811], ["O", 0.6518, 0.6711, 0.7056], ["O", 0.905, 0.7901, 0.7017], ["O", 0.2296, 0.8032, 0.8829], ["O", 0.0668, 0.0263, 0.5213], ["O", 0.0118, 0.4501, 0.5922], ["O", 0.7418, 0.4805, 0.5956], ["Zr", 0.5396, 0.0411, 0.6647], ["Zr", 0.8576, 0.0931, 0.6397], ["O", 0.0205, 0.6053, 0.8197], ["O", 0.2132, 0.4564, 0.6901], ["O", 0.6345, 0.5216, 0.7887], ["O", 0.7339, 0.8045, 0.8611], ["O", 0.7827, 0.2765, 0.767], ["O", 0.6703, 0.4079, 0.6992], ["Zr", 0.7513, 0.9081, 0.9205], ["O", 0.7426, 0.2415, 0.5425], ["O", 0.3653, 0.661, 0.7895], ["O", 0.851, 0.2902, 0.6499], ["O", 0.4164, 0.8998, 0.6387], ["O", 0.4235, 0.4701, 0.7506], ["O", 0.1927, 0.1091, 0.728], ["O", 0.8806, 0.8635, 0.5052], ["O", 0.2644, 0.9069, 0.7841], ["O", 0.346, 0.3939, 0.4908], ["Zr", 0.6533, 0.1654, 0.9044], ["O", 0.7161, 0.1672, 0.8392], ["O", 0.032, 0.2287, 0.9413], ["O", 0.4261, 0.4168, 0.983], ["O", 0.2642, 0.6807, 0.6214], ["O", 0.4622, 0.5357, 0.8789], ["O", 0.3686, 0.8756, 0.5065], ["O", 0.6115, 0.9916, 0.889], ["Sc", 0.5802, 0.8878, 0.8324], ["O", 0.8441, 0.0906, 0.7086], ["Zr", 0.1986, 0.3174, 0.7276], ["Zr", 0.5147, 0.3308, 0.7225], ["Sc", 0.5887, 0.1629, 0.5689], ["O", 0.0049, 0.7178, 0.6038], ["O", 0.7016, 0.0497, 0.963], ["Zr", 0.3441, 0.5325, 0.6541], ["O", 0.3958, 0.0175, 0.7101], ["O", 0.4913, 0.6734, 0.9503], ["O", 0.9619, 0.176, 0.5888], ["O", 0.8865, 0.9244, 0.6152], ["O", 0.4193, 0.3595, 0.6613], ["O", 0.5349, 0.535, 0.5204], ["O", 0.707, 0.5123, 0.9524], ["O", 0.5978, 0.3309, 0.8784], ["Sc", 0.0222, 0.8401, 0.6551], ["Zr", 0.3281, 0.8133, 0.5847], ["O", 0.7367, 0.5274, 0.8697], ["Zr", 0.3561, 0.6845, 0.8994], ["O", 0.5521, 0.0358, 0.5268], ["O", 0.2304, 0.7183, 0.5362], ["O", 0.3724, 0.8655, 0.9741]]}, "definitions": "The barrier for holes is the channel's valence edge less the insulator's, and that for electrons is the insulator's conduction edge less the channel's. By our own rule, the glass's valence edge passes over one filled level for every 20 anions, which in oxides usually puts it 0.2 to 0.7 eV under the highest, and with nitrogen can put it further. Its conduction edge passes over up to as many empty levels that are spread over fewer than ten atoms.", "run_times": ["r²SCAN and HSE06 on the channel's crystal in our DFT code (8 atoms): 44 s on 16 vCPUs (Intel Xeon).", "melt, quench and vibrations of the glass with PET-MAD, 6 runs (87 atoms): 1,671 to 1,768 s each on 4 vCPUs (AMD EPYC).", "r²SCAN relaxation of the glass in our DFT code, 6 runs (87 atoms): 64 to 250 s each on 16 vCPUs (AMD EPYC, Intel Xeon).", "levels of the glass in our DFT code, once with HSE06 and twice with dielectric-dependent PBE0, 6 runs (87 atoms): 143 to 413 s each on 16 vCPUs (AMD EPYC).", "melt and quench of the insulator on the channel with PET-MAD, 10 runs (220 atoms): 572 to 1,287 s each on 16 vCPUs (AMD EPYC, Intel Xeon).", "r²SCAN relaxation of the stack in our DFT code, 10 runs (220 atoms): 162 to 373 s each on 16 vCPUs (AMD EPYC, Intel Xeon)."]}